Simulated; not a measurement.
{"title": "Selective deposition: binding and first reactions of PH₂(tBu) [(tert-butyl)phosphine] on Si(100)-(2×1), with one Cl on each dimer atom", "notation": "A star marks what is bound to the surface. tBu is tert-butyl.", "series": [{"series": "Selective deposition: PH₂(tBu) [(tert-butyl)phosphine] on each surface", "what_changes": "the surface"}, {"series": "Selective deposition: each precursor on Si(100)-(2×1), with one Cl on each dimer atom", "what_changes": "the precursor"}], "method": {"slab": "The slab was cut from the bulk crystal, with 7 atomic layers and an H-capped back. The lowest 2 layers and their H are held. For this record DFT relaxed all but the 32 held atoms of the slab's 80 (Si₅₆H₁₆Cl₈), in a periodic cell of 10.87 by 10.87 Å at 90° (1.18 nm²) that is 30 Å high.", "dft": "Plane-wave PAW DFT, with a cutoff of 510 eV (around which the plane waves fade out), a 2×2 mesh of k-points shifted from Γ by 0.5 and 0.5 of a step, Gaussian smearing of 0.01 eV and a dipole correction. Each gas is one molecule in a box, at the same cutoff. Structures were converged on r²SCAN+rVV10's own forces, to 0.03 eV/Å unless a doubt says otherwise, by our optimiser, in which a learned potential only chooses the next point. Each energy is then a single point with a search for lower electronic states, magnetic ones included. The values in HSE06-D3(BJ), optB88-vdW, rev-vdW-DF2 and ωB97M-V are such single points on r²SCAN+rVV10's structures, and not those methods' own minima or saddles.", "search_for_poses": "Poses of the whole molecule were proposed by the learned potential PET-MAD-S 1.6.0 and another learned potential, from 240 starts and by brief heating. DFT relaxed 6 of the lowest. The bound state is the lowest that stayed whole, of those and of the reactions' own starts, and a lower one may exist.", "search_for_reactions": "The sorts of reaction were chosen by rule, from the molecule's groups and the face's sites. Each was searched with the potential PET-MAD (PET-MAD-S 1.6, learned from r²SCAN without spin), with D3(BJ) added, from many docked starts at a few sites of each kind and from the lowest poses, by climbing from half-made bonds and by driving them. A second search with a learned potential proposed further paths. DFT followed the likeliest paths of the likeliest sorts, going by their tops and by how firmly their products are held. A product is its own path's, and a lower one may lie at another site. A saddle has a negative curvature in DFT, and was followed down on both sides. No barrier was searched for between the gas, the bound state and a path's own start. A lower path, or another reaction altogether, may exist.", "warnings": "The optimiser's points go through the program's interface for dynamics, which can warn of a trajectory's energy whenever the search jumps to an unrelated structure. A real change of electronic state at a given structure shows against its single point, and is then listed as a doubt.", "states": "All of these are r²SCAN+rVV10's, unless a key names another method. An atom's number is its place in the cell, and a bonded neighbour is any atom within about 1.3 times the sum of the covalent radii, which at a saddle can be a mere contact. Energies count from the surface before the step, with any arriving gas far away. An imaginary wavenumber is from DFT's curvature along a direction that the optimiser's model gave, so its size is a lower limit. Bader's charges are left out where their basins were doubtful, and on a slab with covalent bonds between like atoms, where their signs can mislead. Löwdin's are on another scale, and are too positive by the electrons that their orbitals miss, as their mean shows. A slab's gap and edges are those of the whole thin slab at its k-points, surface states and underside included, so they aren't the material's own. Those points omit Γ, so they can overstate even the slab's gap, and serve only to compare states. Where a molecule has no bound empty level, its LUMO is a state of its box. The dipole is the whole cell's, and is positive where its positive end is on top. Lists of vibrations hold the other atoms still, and so can give a smaller imaginary one. Positions are those of the molecule and the atoms that hold it, with the vacuum along +z."}, "known_errors": ["This method's transition states missed our check against measurements: r²SCAN+rVV10 put 18 of 19, mostly of small molecules on silicon and metals, lower against the gas than experiments do, and was off by 0.38 eV on average (76% of their mean size, or 3.7 decades in a rate at 250 °C), and rev-vdW-DF2 by 0.30 eV (59%). A second check judged r²SCAN+rVV10's mean errors by pass marks that we fixed beforehand. Its measurements are mostly of small molecules, and its desorptions mostly of weakly bound ones, near 200 K. The 55 free-energy barriers to desorption from metals were 22% off, mostly too high, which passes, but is no better than guessing one value for all (rev-vdW-DF2 was 30% off, mostly too low, and misses). Without Au and Ag r²SCAN+rVV10's error is 32%, which would miss. The 31 on bare oxides and graphite were 18% off, which passes (rev-vdW-DF2 was 29% off, and misses). The 20 prefactors of desorption were 1.5 decades off, mostly too high, which only just passes, but is no better than guessing one value for all. The 16 free-energy barriers to a first reaction on metals were 26% off, mostly too low, which misses (rev-vdW-DF2 was 26% off, mostly too low, and misses). The 14 free-energy barriers to a layer's decomposition on metals were 51% off, mostly too high, which misses, and is no better than guessing one value for all (rev-vdW-DF2 was 50% off, and misses). The worst was four times too high, in a perfect layer that left its fragments no free site, and 3 more layers gave no value. The 10 chances that a precursor reacts at a collision were 4.2 decades off, too high in 8, which misses, and is no better than guessing one value for all (rev-vdW-DF2 was 4.0 decades off, too high in 8, and misses). About half of those references are our estimates from the dose that saturates a face, whereas the calculation is for its best site. The 12 chances that H₂ or CH₄ reacts at a collision with a metal were 1.6 decades off, too high in 12, which passes (rev-vdW-DF2 was 1.0 decades off, too high in 10, and passes). The 43 full layers' densities were 27% off, which misses. On metals the outcome was right for 42 of 43 molecules that react on heating, and 18 of 27 that leave whole, which misses. Another 5 of its slowest cases hadn't ended. No rate was checked for a precursor of Mo, Ru or Hf, on a native oxide, or for any precursor on a layer.", "In r²SCAN+rVV10, 39 bound states moved by 0.02 eV on average (1% of the binding), and by 0.2 eV at most. The tops of 34 fastest reactions moved by 0.11 eV (11% of the barrier): four were lower by 0.1 to 0.5 eV, and three were higher, the worst by 0.8 and 1.2 eV. Once a slower reaction's top fell by 0.5 eV, which made it the fastest. Both searches share their potentials and their rules for sites, so they can miss the same path.", "Outside the rates, energies are electronic ones, extrapolated to no smearing, with no zero-point, thermal or entropy terms and no spin–orbit coupling. They hold for this slab and coverage, and the slab's size wasn't varied for this case.", "The face is one ideal slab, without steps, defects or impurities other than any that its description names, and it carries one such molecule in each cell.", "These are calculated steps on ideal slabs, and no forecast of whether or where a film grows, even where the methods agree. A rule that we built on such steps called 22 of 50 published cases of selective deposition rightly (44%), where always saying “no selectivity” gets 25."], "binding": {"value": {"quantity": "adsorption energy, which is negative where it binds. With its sign turned it's the barrier to desorption, if none lies in the way of adsorption", "eV": {"r²SCAN+rVV10": -0.29, "HSE06-D3(BJ)": -0.32, "optB88-vdW": -0.39, "rev-vdW-DF2": -0.27, "ωB97M-V": -0.33}, "agreement": "The slab's 5 methods with dispersion agree on the sign, and span 0.12 eV, or 41% of r²SCAN+rVV10's value."}, "relaxed_poses_above_the_lowest_in_r²SCAN+rVV10_eV": "0.00, 0.00, 0.01, 0.01, 0.02, 0.03. These are the relaxations' own energies, before any search for a lower magnetic state.", "held_by": "no bond or hydrogen bond, going by distances", "shortest_distances_Å": {"its P to the face's Cl": 3.7}, "states": {"the surface alone": {"bonded_neighbours_Å": {"Cl73": "Si49 2.06"}, "loewdin_charges_e": {"Cl73": -0.2, "mean of all atoms": 0.04}, "gap_eV": {"r²SCAN+rVV10": 1.5, "HSE06-D3(BJ)": 1.95}, "band_edges_from_the_vacuum_eV": {"r²SCAN+rVV10": {"highest_filled": -6.22, "lowest_empty": -4.71}, "HSE06-D3(BJ)": {"highest_filled": -6.55, "lowest_empty": -4.6}}, "dipole_e_Å": -0.66}, "the free molecule": {"bonded_neighbours_Å": {"P81": "H83 1.42, H82 1.42, C85 1.88", "H92": "C86 1.09"}, "loewdin_charges_e": {"P81": 0.2, "H92": 0.2, "mean of all atoms": 0.03}, "homo_lumo_gap_eV": {"r²SCAN+rVV10": 5.8, "HSE06-D3(BJ)": 6.07}}, "the bound molecule": {"bonded_neighbours_Å": {"Cl73": "Si49 2.06", "P81": "H83 1.42, H82 1.42, C85 1.88", "H92": "C86 1.09"}, "loewdin_charges_e": {"Cl73": -0.18, "P81": 0.2, "H92": 0.19, "mean of all atoms": 0.04}, "gap_eV": {"r²SCAN+rVV10": 1.5, "HSE06-D3(BJ)": 1.95}, "dipole_e_Å": -0.51}}, "vibrations": {"method": "r²SCAN+rVV10, harmonic, with imaginary wavenumbers written as negative", "moving_atoms": "C4H11P", "zero_point_energy_less_the_reactants_eV": 0.01, "wavenumbers_per_cm": [3098, 3095, 3092, 3074, 3071, 3069, 3005, 3000, 2995, 2373, 2362, 1504, 1494, 1493, 1474, 1473, 1468, 1415, 1384, 1383, 1232, 1228, 1203, 1092, 1047, 1044, 959, 948, 945, 839, 821, 791, 585, 387, 384, 352, 304, 292, 279, 272, 240, 180, 59, 47, 43, 32, 21, -6]}, "positions_Å": "Si49 3.22 4.93 14.93; Cl73 2.68 5.42 16.86; P81 1.28 6.36 20.16; H82 0.28 7.27 20.58; H83 1.29 5.67 21.40; C84 2.73 8.10 21.87; C85 2.77 7.46 20.48; C86 4.02 6.60 20.34; C87 2.76 8.55 19.40; H88 3.61 8.74 22.01; H89 1.84 8.72 22.00; H90 2.73 7.34 22.65; H91 4.91 7.22 20.48; H92 4.08 6.14 19.35; H93 4.05 5.80 21.08; H94 2.78 8.12 18.40; H95 1.87 9.18 19.48; H96 3.64 9.19 19.52"}, "reactions": [{"sort": "condensation of its P–H with the face's Cl", "equation": "Cl* + PH₂(tBu) → PH(tBu)* + HCl", "reacting_bonds": {"where_the_path's_search_began": "in place of a Cl atom bonded to one Si", "bonds_to_form": ["H83–Cl76", "P81–Si52"], "bonds_to_break": ["Cl76–Si52", "H83–P81"]}, "outcome": "One saddle was found on the path.", "doubts": ["Some of these results are doubtful; see the notes after them."], "values": [{"quantity": "barrier, from the bound molecule to the highest saddle", "eV": {"r²SCAN+rVV10": 1.08, "HSE06-D3(BJ)": 0.99, "optB88-vdW": 1.12, "rev-vdW-DF2": 1.08, "ωB97M-V": 1.23}, "agreement": "The slab's 5 methods with dispersion span 0.24 eV, or 22% of r²SCAN+rVV10's value."}, {"quantity": "energy of the highest saddle, from the reactants apart", "eV": {"r²SCAN+rVV10": 0.79, "HSE06-D3(BJ)": 0.67, "optB88-vdW": 0.73, "rev-vdW-DF2": 0.81, "ωB97M-V": 0.9}, "agreement": "The slab's 5 methods with dispersion agree on the sign, and span 0.23 eV, or 29% of r²SCAN+rVV10's value."}, {"quantity": "reaction energy with all the products on the surface, from the reactants apart", "eV": {"r²SCAN+rVV10": 0.27, "HSE06-D3(BJ)": 0.15, "optB88-vdW": 0.15, "rev-vdW-DF2": 0.27, "ωB97M-V": 0.27}, "agreement": "The slab's 5 methods with dispersion agree on the sign, and span 0.12 eV, or 44% of r²SCAN+rVV10's value."}, {"quantity": "reaction energy with the by-product in the gas, from the reactants apart", "eV": {"r²SCAN+rVV10": 0.52, "HSE06-D3(BJ)": 0.38, "optB88-vdW": 0.41, "rev-vdW-DF2": 0.48, "ωB97M-V": 0.47}, "agreement": "The slab's 5 methods with dispersion agree on the sign, and span 0.14 eV, or 27% of r²SCAN+rVV10's value."}, {"quantity": "desorption energy of the by-product, which includes the surface's relaxation afterwards, with no barrier searched for", "eV": {"r²SCAN+rVV10": 0.25, "HSE06-D3(BJ)": 0.24, "optB88-vdW": 0.26, "rev-vdW-DF2": 0.21, "ωB97M-V": 0.2}, "agreement": "The slab's 5 methods with dispersion agree on the sign, and span 0.06 eV, or 24% of r²SCAN+rVV10's value."}], "states": [{"state": "the path's start", "is": "a minimum", "energy_eV": 0.0, "lengths_Å": {"H83–Cl76": 3.07, "P81–Si52": 2.3, "Cl76–Si52": 3.13, "H83–P81": 1.4}, "bonded_neighbours_Å": {"Si52": "P81 2.30, Si44 2.34, Si43 2.38, Si49 2.40", "Cl76": "Si44 2.55", "P81": "H83 1.40, H82 1.41, C85 1.88, Si52 2.30", "H83": "P81 1.40"}, "loewdin_charges_e": {"Si52": 0.12, "Cl76": -0.46, "P81": 0.6, "H83": 0.07, "mean of all atoms": 0.04}, "gap_eV": {"r²SCAN+rVV10": 1.47, "HSE06-D3(BJ)": 1.89}, "dipole_e_Å": 0.14, "other_bonds_since_the_reactants": "Si44–Cl76 formed"}, {"state": "the saddle", "is": "a saddle", "energy_eV": 0.79, "lengths_Å": {"H83–Cl76": 1.38, "P81–Si52": 2.26, "Cl76–Si52": 4.56, "H83–P81": 1.89}, "angles_deg": {"Si52–Cl76–H83": 30, "P81–H83–Cl76": 166, "Cl76–Si52–P81": 42, "H83–P81–Si52": 111}, "imaginary_wavenumber_per_cm": 46, "bonded_neighbours_Å": {"Si52": "P81 2.26, Si43 2.38, Si44 2.38, Si49 2.43", "Cl76": "H83 1.38", "P81": "H82 1.41, C85 1.88, Si52 2.26", "H83": "Cl76 1.38"}, "loewdin_charges_e": {"Si52": 0.1, "Cl76": -0.3, "P81": 0.25, "H83": 0.16, "mean of all atoms": 0.04}, "gap_eV": {"r²SCAN+rVV10": 1.52, "HSE06-D3(BJ)": 1.96}, "dipole_e_Å": -0.34}, {"state": "the path's end", "is": "a minimum", "energy_eV": 0.27, "lengths_Å": {"H83–Cl76": 1.31, "P81–Si52": 2.3, "Cl76–Si52": 5.61, "H83–P81": 2.38}, "bonded_neighbours_Å": {"Si52": "P81 2.30, Si44 2.38, Si43 2.39, Si49 2.46", "Cl76": "H83 1.31", "P81": "H82 1.42, C85 1.89, Si52 2.30", "H83": "Cl76 1.31"}, "loewdin_charges_e": {"Si52": 0.1, "Cl76": -0.22, "P81": 0.17, "H83": 0.22, "mean of all atoms": 0.04}, "gap_eV": {"r²SCAN+rVV10": 1.49, "HSE06-D3(BJ)": 1.94}, "dipole_e_Å": -0.5}, {"state": "the surface after the step", "is": "a minimum", "lengths_Å": {"P81–Si52": 2.28}, "bonded_neighbours_Å": {"Si52": "P81 2.28, Si44 2.38, Si43 2.38, Si49 2.45", "P81": "H82 1.42, C85 1.89, Si52 2.28"}, "loewdin_charges_e": {"Si52": 0.1, "P81": 0.16, "mean of all atoms": 0.04}, "gap_eV": {"r²SCAN+rVV10": 1.47, "HSE06-D3(BJ)": 1.93}, "band_edges_from_the_vacuum_eV": {"r²SCAN+rVV10": {"highest_filled": -5.64, "lowest_empty": -4.17}, "HSE06-D3(BJ)": {"highest_filled": -5.98, "lowest_empty": -4.05}}, "dipole_e_Å": -0.29}, {"state": "the leaving gas", "is": "a molecule of HCl", "lengths_Å": {"H83–Cl76": 1.28}, "bonded_neighbours_Å": {"Cl76": "H83 1.28", "H83": "Cl76 1.28"}, "loewdin_charges_e": {"Cl76": -0.19, "H83": 0.28, "mean of all atoms": 0.05}, "homo_lumo_gap_eV": {"r²SCAN+rVV10": 7.77, "HSE06-D3(BJ)": 8.29}}], "vibrations_at_its_top": {"method": "r²SCAN+rVV10, harmonic, with imaginary wavenumbers written as negative", "moving_atoms": "C4H11Cl2PSi", "zero_point_energy_less_the_reactants_eV": 0.0, "wavenumbers_per_cm": [3148, 3122, 3108, 3091, 3082, 3078, 3014, 3011, 3007, 2442, 1686, 1506, 1495, 1494, 1474, 1473, 1467, 1420, 1391, 1386, 1240, 1222, 1185, 1049, 1033, 968, 953, 942, 845, 813, 783, 741, 579, 549, 472, 401, 388, 366, 359, 332, 324, 307, 292, 288, 271, 232, 200, 146, 143, 120, 109, 97, 93, 82, 71, 43, -46]}, "positions_Å": {"the saddle": "Si43 4.04 1.45 13.73; Si44 6.70 4.14 13.84; Si49 3.18 4.98 14.91; Si52 4.86 3.24 15.06; Cl76 8.68 2.68 17.48; P81 5.50 2.25 16.99; H82 4.70 1.09 16.93; H83 7.37 2.33 17.19; C84 5.56 4.37 18.79; C85 5.00 2.96 18.66; C86 3.50 2.93 18.89; C87 5.69 2.01 19.66; H88 5.31 4.75 19.79; H89 6.64 4.39 18.68; H90 5.12 5.05 18.06; H91 3.30 3.26 19.92; H92 3.09 1.93 18.77; H93 2.98 3.61 18.22; H94 5.33 0.99 19.55; H95 6.78 2.02 19.54; H96 5.45 2.35 20.67", "the surface after the step": "Si43 4.03 1.47 13.77; Si44 6.68 4.13 13.75; Si49 3.20 4.96 14.93; Si52 4.93 3.23 15.08; P81 5.91 2.47 16.99; H82 5.25 1.21 16.95; C84 5.31 4.64 18.64; C85 5.02 3.15 18.52; C86 3.52 2.86 18.52; C87 5.68 2.41 19.69; H88 4.79 5.04 19.51; H89 6.37 4.83 18.76; H90 4.96 5.20 17.77; H91 3.07 3.34 19.40; H92 3.32 1.79 18.58; H93 3.02 3.25 17.64; H94 5.51 1.33 19.63; H95 6.75 2.59 19.73; H96 5.24 2.77 20.63"}, "notes_on_the_results": {"doubts": ["At the path's start Si52–Cl76 parted already. No saddle was located for that, and one may lie higher.", "At the saddle none of the step's own bonds is clearly forming or breaking: each is either well beyond a bond's length or little changed by the unstable mode, in which Cl76 moves most. So it's either a very loose saddle or that of another motion on the way, such as a group's turning. Values that rest on it are this path's, and a better path may lie lower."]}}, {"sort": "scission of its P–H bond", "equation": "PH₂(tBu) → PH(tBu)* + H*, opening one of the face's Si–Si bonds", "reacting_bonds": {"where_the_path's_search_began": "with the molecule's P brought to a Si atom bonded to one Cl and three Si, and its H to a Si atom bonded to one Cl and three Si, across the bond between those", "bonds_to_form": ["P81–Si49", "H83–Si52"], "bonds_to_break": ["P81–H83", "Si49–Si52"]}, "outcome": "One saddle was found on the path.", "values": [{"quantity": "barrier, from the bound molecule to the highest saddle", "eV": {"r²SCAN+rVV10": 1.4, "HSE06-D3(BJ)": 1.34, "optB88-vdW": 1.4, "rev-vdW-DF2": 1.34, "ωB97M-V": 1.67}, "agreement": "The slab's 5 methods with dispersion span 0.33 eV, or 24% of r²SCAN+rVV10's value."}, {"quantity": "energy of the highest saddle, from the reactants apart", "eV": {"r²SCAN+rVV10": 1.11, "HSE06-D3(BJ)": 1.02, "optB88-vdW": 1.01, "rev-vdW-DF2": 1.08, "ωB97M-V": 1.34}, "agreement": "The slab's 5 methods with dispersion agree on the sign, and span 0.33 eV, or 30% of r²SCAN+rVV10's value."}, {"quantity": "reaction energy with all the products on the surface, from the reactants apart", "eV": {"r²SCAN+rVV10": 0.38, "HSE06-D3(BJ)": 0.23, "optB88-vdW": 0.25, "rev-vdW-DF2": 0.39, "ωB97M-V": 0.24}, "agreement": "The slab's 5 methods with dispersion agree on the sign, and span 0.16 eV, or 42% of r²SCAN+rVV10's value."}], "states": [{"state": "the saddle", "is": "a saddle", "energy_eV": 1.11, "lengths_Å": {"P81–Si49": 2.28, "H83–Si52": 1.82, "P81–H83": 1.57, "Si49–Si52": 3.14}, "angles_deg": {"H83–P81–Si49": 79, "Si52–Si49–P81": 67, "P81–H83–Si52": 131, "Si49–Si52–H83": 53}, "imaginary_wavenumber_per_cm": 671, "bonded_neighbours_Å": {"Si49": "Cl73 2.11, P81 2.28, Si48 2.35, Si41 2.37", "Si52": "H83 1.82, Cl76 2.08, Si44 2.33, Si43 2.36", "P81": "H82 1.41, H83 1.57, C85 1.90, Si49 2.28", "H83": "P81 1.57, Si52 1.82"}, "loewdin_charges_e": {"Si49": 0.38, "Si52": 0.25, "P81": 0.41, "H83": 0.03, "mean of all atoms": 0.04}, "gap_eV": {"r²SCAN+rVV10": 1.43, "HSE06-D3(BJ)": 1.83}, "dipole_e_Å": -0.07}, {"state": "the path's end", "is": "a minimum", "energy_eV": 0.38, "lengths_Å": {"P81–Si49": 2.29, "H83–Si52": 1.51, "P81–H83": 2.44, "Si49–Si52": 3.49}, "bonded_neighbours_Å": {"Si49": "Cl73 2.09, P81 2.29, Si41 2.37, Si48 2.39", "Si52": "H83 1.51, Cl76 2.04, Si43 2.33, Si44 2.33", "P81": "H82 1.42, C85 1.90, Si49 2.29", "H83": "Si52 1.51"}, "loewdin_charges_e": {"Si49": 0.41, "Si52": 0.53, "P81": 0.15, "H83": -0.13, "mean of all atoms": 0.04}, "gap_eV": {"r²SCAN+rVV10": 1.51, "HSE06-D3(BJ)": 1.96}, "dipole_e_Å": -0.3}]}], "other_sorts_that_were_searched": [{"sort": "a swap of its tBu for the face's Cl", "equation": "Cl* + PH₂(tBu) → tBu* + PH₂Cl", "outcome": "The potential ranked it behind those above, so DFT didn't follow it."}, {"sort": "a swap of its H for the face's Cl", "equation": "Cl* + PH₂(tBu) → H* + PH(tBu)Cl", "outcome": "The potential ranked it behind those above, so DFT didn't follow it."}, {"sort": "scission of its P–tBu bond", "equation": "PH₂(tBu) → PH₂* + tBu*", "outcome": "The potential ranked it behind those above, so DFT didn't follow it."}], "rates": {"about": "Rates are by transition-state theory, from each named method's energies on r²SCAN+rVV10's structures, with a value for each temperature. The spread is the range of the methods' logarithms. rev-vdW-DF2 and optB88-vdW are close kin, so their agreement shows little. Gases are ideal, with their translation, rigid rotation, symmetry number and spin. Calculated vibrations are r²SCAN+rVV10's harmonic ones, of the whole molecule and of the surface's light atoms that it engages. A small imaginary one counts as real, and any under 50 cm⁻¹ is raised to that. Estimated vibrations come from a rule of ours, which turns a gas's rigid motions into soft vibrations and is fitted to calculated ones, so their prefactors are only typical ones. On 919 calculated states, most of them outside that fit, it misses the free energy's thermal part by 12% on average (about 13-fold in a rate at 280 °C), and by far more with bulky ligands, so it's shifted to match a like calculated state where there is one. Every site is taken to cover 0.2 nm², to match the calculated one, to ignore its neighbours and to trap each molecule that strikes it while it's empty. Desorption follows from that by detailed balance. “At once” marks a constant over kT/h, about 10¹³ s⁻¹, where this theory fails and no spread is given. A reaction's rate is how fast an unreacted site is converted for good, if that were its only reaction. A product can fall back until its by-product leaves, or until a further step uses it up, which is assumed to take a second. Only the time that a site spends unreacted is counted, so a rate can exceed that step's. The rate includes the wait for a molecule, so it can't exceed the collisions, and methods that all reach that limit may still differ on the barrier. Tunnelling, other conformers and a weakly bound molecule's free gliding are left out, so the spread isn't the whole error. These are single steps on an ideal face, and not rates of growth.", "celsius": [150, 250, 350, 450], "gas_pressure_Pa": 10, "log10_collisions_with_a_site_per_second": [4.4, 4.4, 4.3, 4.3], "the_whole_molecule": {"vibrations": "calculated", "entropy_of_adsorption_J_per_mol_K_at_250_C_and_1_bar": -148, "desorption": {"log10_rate_constant_per_second": {"r²SCAN+rVV10": ["at once", "at once", "at once", "at once"], "rev-vdW-DF2": ["at once", "at once", "at once", "at once"], "optB88-vdW": [12.5, "at once", "at once", "at once"], "HSE06-D3(BJ)": ["at once", "at once", "at once", "at once"], "ωB97M-V": ["at once", "at once", "at once", "at once"]}}, "log10_share_of_sites_taken_if_it_did_not_react": {"r²SCAN+rVV10": [-9.3, -9.8, -10.1, -10.3], "rev-vdW-DF2": [-9.6, -10.0, -10.3, -10.5], "optB88-vdW": [-8.1, -8.8, -9.3, -9.6], "HSE06-D3(BJ)": [-8.9, -9.5, -9.8, -10.1], "ωB97M-V": [-8.8, -9.4, -9.8, -10.0], "spread": [1.5, 1.2, 1.0, 0.9]}}, "reactions": [{"equation": "Cl* + PH₂(tBu) → PH(tBu)* + HCl", "vibrations": "calculated", "over_its_transition_state_from_the_bound_molecule": {"log10_rate_constant_per_second": {"r²SCAN+rVV10": [-2.1, 0.3, 1.9, 3.1], "rev-vdW-DF2": [-2.1, 0.3, 1.9, 3.1], "optB88-vdW": [-2.6, -0.1, 1.6, 2.8], "HSE06-D3(BJ)": [-1.1, 1.1, 2.6, 3.7], "ωB97M-V": [-3.9, -1.2, 0.7, 2.0], "spread": [2.8, 2.3, 1.9, 1.7]}}, "log10_reverse_rate_constant_per_second": {"r²SCAN+rVV10": [5.3, 6.4, 7.2, 7.7], "rev-vdW-DF2": [5.0, 6.2, 7.0, 7.6], "optB88-vdW": [4.6, 5.8, 6.7, 7.3], "HSE06-D3(BJ)": [5.2, 6.3, 7.1, 7.7], "ωB97M-V": [3.9, 5.3, 6.2, 6.9], "spread": [1.4, 1.1, 1.0, 0.8]}, "desorption_of_its_by_product": {"log10_rate_constant_per_second": {"r²SCAN+rVV10": [12.9, "at once", "at once", "at once"], "rev-vdW-DF2": ["at once", "at once", "at once", "at once"], "optB88-vdW": [12.9, "at once", "at once", "at once"], "HSE06-D3(BJ)": ["at once", "at once", "at once", "at once"], "ωB97M-V": ["at once", "at once", "at once", "at once"]}}, "log10_chance_that_a_colliding_molecule_reacts_before_it_leaves": {"r²SCAN+rVV10": [-15.8, -13.9, -12.5, -11.5], "rev-vdW-DF2": [-16.1, -14.1, -12.7, -11.7], "optB88-vdW": [-15.1, -13.3, -12.0, -11.1], "HSE06-D3(BJ)": [-14.4, -12.7, -11.6, -10.7], "ωB97M-V": [-17.2, -15.0, -13.5, -12.3], "spread": [2.8, 2.3, 1.9, 1.6]}, "log10_rate_per_site_per_second_if_it_were_the_only_reaction": {"r²SCAN+rVV10": [-11.4, -9.5, -8.2, -7.2], "rev-vdW-DF2": [-11.6, -9.7, -8.4, -7.4], "optB88-vdW": [-10.6, -8.9, -7.7, -6.8], "HSE06-D3(BJ)": [-10.0, -8.4, -7.2, -6.4], "ωB97M-V": [-12.8, -10.6, -9.1, -8.0], "spread": [2.8, 2.2, 1.9, 1.6]}}, {"equation": "PH₂(tBu) → PH(tBu)* + H*, opening one of the face's Si–Si bonds", "note": "By r²SCAN+rVV10 at 150 °C its product mostly falls back, so its rate rests on the assumed further step, and would be higher if that is quicker.", "vibrations": "calculated and estimated", "over_its_transition_state_from_the_bound_molecule": {"log10_rate_constant_per_second": {"r²SCAN+rVV10": [-5.9, -2.8, -0.7, 0.9], "rev-vdW-DF2": [-5.2, -2.2, -0.2, 1.2], "optB88-vdW": [-5.9, -2.8, -0.7, 0.9], "HSE06-D3(BJ)": [-5.2, -2.2, -0.2, 1.3], "ωB97M-V": [-9.1, -5.4, -2.8, -1.0], "spread": [3.9, 3.2, 2.6, 2.3]}}, "log10_rate_per_site_per_second_if_it_were_the_only_reaction": {"r²SCAN+rVV10": [-19.7, -18.7, -18.0, -17.5], "rev-vdW-DF2": [-19.8, -18.8, -18.1, -17.6], "optB88-vdW": [-18.2, -17.5, -17.0, -16.6], "HSE06-D3(BJ)": [-17.9, -17.3, -16.8, -16.5], "ωB97M-V": [-18.3, -17.4, -16.9, -16.6], "spread": [1.9, 1.5, 1.3, 1.1]}}]}, "run_times": ["placing of the adsorbate's starts, by geometry alone: 3 s on 4 vCPUs (AMD EPYC).", "relaxations with a learned potential, and not DFT, 2 runs (96 atoms): 2 to 33 s each on one shared H100.", "anneals by molecular dynamics, and relaxations with a learned potential, and not DFT, 3 runs (94 to 96 atoms): 23 to 48 s each on one shared H100.", "search for poses with the learned potential PET-MAD-S 1.6.0 and D3 (96 atoms): 942 s on 16 vCPUs (AMD EPYC).", "r²SCAN+rVV10 relaxation, with the learned potential PET-MAD choosing the steps, 11 runs (80 to 96 atoms): 35 to 134 s each on 16 vCPUs (AMD EPYC, Intel Xeon).", "r²SCAN+rVV10 single point, with a search for lower electronic states, 12 runs (80 to 96 atoms): 52 to 189 s each on 16 vCPUs (AMD EPYC, Intel Xeon).", "r²SCAN+rVV10 relaxation of a molecule in the DFT code, with the learned potential PET-MAD choosing the steps, 2 runs (2 to 16 atoms): 19 to 20 s each on 8 vCPUs (AMD EPYC, Intel Xeon).", "r²SCAN+rVV10 single point of a molecule in the DFT code, with a search for lower electronic states, 2 runs (2 to 16 atoms): 24 to 39 s each on 8 vCPUs (AMD EPYC, Intel Xeon).", "search for the step's paths with the learned potential PET-MAD and D3(BJ), 5 runs (96 atoms): 2,209 to 8,681 s each on 16 vCPUs (AMD EPYC, Intel Xeon).", "first guesses at the step's saddles with the learned potential PET-MAD and D3(BJ), 5 runs (96 atoms): 280 to 465 s each on 16 vCPUs (AMD EPYC, Intel Xeon).", "searches for saddles and their ends with a learned potential, and not DFT, 15 runs (96 atoms): 13 to 545 s each on one shared H100.", "turning groups about their bonds, with no energies, 5 runs: 2 to 3 s each on 4 vCPUs (AMD EPYC).", "checks of the proposed structures with the learned potential PET-MAD and D3(BJ), 5 runs (96 atoms): 98 to 658 s each on 8 vCPUs (AMD EPYC, Intel Xeon).", "r²SCAN+rVV10 search for saddles and their ends in the DFT code, with the learned potential PET-MAD choosing the steps, 2 runs (96 atoms): 363 to 690 s each on 32 vCPUs (AMD EPYC, Intel Xeon).", "rev-vdW-DF2 single point of a molecule in the DFT code, with a search for lower electronic states, 2 runs (2 to 16 atoms): 10 to 27 s each on 8 vCPUs (AMD EPYC, Intel Xeon).", "optB88-vdW single point of a molecule in the DFT code, with a search for lower electronic states, 2 runs (2 to 16 atoms): 10 to 33 s each on 8 vCPUs (AMD EPYC, Intel Xeon).", "HSE06-D3(BJ) single point of a molecule in the DFT code, with a search for lower electronic states, 2 runs (2 to 16 atoms): 11 to 36 s each on 8 vCPUs (AMD EPYC, Intel Xeon).", "ωB97M-V single point of a molecule in the DFT code, with a search for lower electronic states, 2 runs (2 to 16 atoms): 24 to 194 s each on 8 vCPUs (AMD EPYC, Intel Xeon).", "rev-vdW-DF2 single point, with a search for lower electronic states, 2 runs (80 to 96 atoms): 36 to 74 s each on 16 vCPUs (AMD EPYC).", "optB88-vdW single point, with a search for lower electronic states, 2 runs (80 to 96 atoms): 37 to 67 s each on 16 vCPUs (AMD EPYC).", "HSE06-D3(BJ) single point, with a search for lower electronic states (80 atoms): 21 s on one H200.", "ωB97M-V single point, with a search for lower electronic states (80 atoms): 35 s on one H200.", "rev-vdW-DF2 single points on 4 structures in the DFT code, with a search for lower electronic states (96 atoms): 238 s on 16 vCPUs (AMD EPYC).", "optB88-vdW single points on 4 structures in the DFT code, with a search for lower electronic states (96 atoms): 298 s on 16 vCPUs (AMD EPYC).", "HSE06-D3(BJ) single points on 4 structures in the DFT code, with a search for lower electronic states (96 atoms): 1,339 s on 16 vCPUs (AMD EPYC).", "ωB97M-V single points on 4 structures in the DFT code, with a search for lower electronic states (96 atoms): 9,702 s on 16 vCPUs (Intel Xeon).", "rev-vdW-DF2 single points on 3 structures in the DFT code, with a search for lower electronic states (96 atoms): 138 s on 16 vCPUs (AMD EPYC).", "optB88-vdW single points on 3 structures in the DFT code, with a search for lower electronic states (96 atoms): 166 s on 16 vCPUs (AMD EPYC).", "HSE06-D3(BJ) single points on 3 structures in the DFT code, with a search for lower electronic states (96 atoms): 2,759 s on 16 vCPUs (Intel Xeon).", "ωB97M-V single points on 3 structures in the DFT code, with a search for lower electronic states (96 atoms): 4,234 s on 16 vCPUs (AMD EPYC).", "r²SCAN+rVV10 force constants by finite differences in the DFT code, 10 runs (80 to 96 atoms): 96 to 1,966 s each on 16 vCPUs (AMD EPYC, Intel Xeon).", "r²SCAN+rVV10 force constants by finite differences in the DFT code, 2 runs (2 to 16 atoms): 134 to 1,417 s each on 8 vCPUs (Intel Xeon).", "HSE06-D3(BJ) single point, with a search for lower electronic states (96 atoms): 1,063 s on 16 vCPUs (Intel Xeon).", "ωB97M-V single point, with a search for lower electronic states (96 atoms): 1,713 s on 16 vCPUs (AMD EPYC)."]}